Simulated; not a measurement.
{"formula": "C12H8FeN4S2", "space_group": "C2/c", "property": "one free layer's structure and bands, and the energy to peel it off the crystal", "method": {"name": "r²SCAN+rVV10, with HSE06 for the gap that is marked so", "program": "dft", "known_error": "In our tests its exfoliation energies lay within the wide scatter of measurements for three crystals and 35% under the one measurement for a fourth, the gaps of 11 monolayers were on average a fifth narrower than tunnelling spectra give on a substrate (which itself narrows them), and the ionisation energies of three dichalcogenides were within 0.15 eV of the usual values on a substrate, so that with the narrow gaps their affinities came out 0.4 to 0.6 eV too large, while wide-gap BN's ionisation energy was 1.5 eV too small. Those tests were all without HSE06."}, "notes": ["X lies along the layer's a, and Y along its b.", "The layer's values leave out spin–orbit coupling.", "The shortest contact between the crystal's layers is N–H.", "The layer was relaxed with about 14 Å of vacuum between its images, keeping its symmetry, and wasn't tested for distortions or unstable vibrations. Its cell is converged to about 0.3% by its stress, with any steps made between relaxations in fixed cells.", "The space group and the ground state are the bulk crystal's, as are the sizes of the errors in the later notes, though their warnings about the method hold for the layer too.", "The remaining notes are on the crystal's structure and ground state.", "The gap in r²SCAN+rVV10 is typically 20 to 30% too narrow, by our tests."], "caution": "Some of these results are doubtful; see the notes after them.", "structure": {"free_layer": {"layer_group_in_its_standard_setting": "p2/b11", "cell": {"a": 10.777, "b": 11.073, "gamma": 90.0}, "columns": ["element", "x", "y", "height_Å"], "atoms": [["Fe", 0.25, 0.4989, 0.0], ["Fe", 0.75, 0.5011, 0.0], ["C", 0.495, 0.5013, -1.508], ["C", 0.995, 0.4987, -1.508], ["C", 0.3027, 0.8664, -1.045], ["C", 0.8027, 0.1336, -1.045], ["C", 0.2983, 0.7416, -1.024], ["C", 0.7983, 0.2584, -1.024], ["C", 0.3586, 0.1312, -0.201], ["C", 0.8586, 0.8688, -0.201], ["C", 0.3555, 0.2558, -0.156], ["C", 0.8555, 0.7442, -0.156], ["C", 0.25, 0.0651, 0.0], ["C", 0.25, 0.9324, 0.0], ["C", 0.75, 0.0676, 0.0], ["C", 0.75, 0.9349, 0.0], ["C", 0.1445, 0.2558, 0.156], ["C", 0.6445, 0.7442, 0.156], ["C", 0.1414, 0.1312, 0.201], ["C", 0.6414, 0.8688, 0.201], ["C", 0.2017, 0.7416, 1.024], ["C", 0.7017, 0.2584, 1.024], ["C", 0.1973, 0.8664, 1.045], ["C", 0.6973, 0.1336, 1.045], ["C", 0.005, 0.5013, 1.508], ["C", 0.505, 0.4987, 1.508], ["N", 0.3952, 0.4999, -1.046], ["N", 0.8952, 0.5001, -1.046], ["N", 0.25, 0.3194, 0.0], ["N", 0.25, 0.6779, 0.0], ["N", 0.75, 0.3221, 0.0], ["N", 0.75, 0.6806, 0.0], ["N", 0.1048, 0.4999, 1.046], ["N", 0.6048, 0.5001, 1.046], ["H", 0.3436, 0.9117, -1.897], ["H", 0.8436, 0.0883, -1.897], ["H", 0.3343, 0.6895, -1.849], ["H", 0.8344, 0.3105, -1.849], ["H", 0.4468, 0.0865, -0.356], ["H", 0.9468, 0.9135, -0.356], ["H", 0.4398, 0.3076, -0.255], ["H", 0.9398, 0.6924, -0.255], ["H", 0.0602, 0.3076, 0.255], ["H", 0.5602, 0.6924, 0.255], ["H", 0.0532, 0.0865, 0.356], ["H", 0.5532, 0.9135, 0.356], ["H", 0.1657, 0.6895, 1.849], ["H", 0.6657, 0.3105, 1.849], ["H", 0.1564, 0.9117, 1.897], ["H", 0.6564, 0.0883, 1.897], ["S", 0.1389, 0.4964, -2.032], ["S", 0.6389, 0.5036, -2.032], ["S", 0.3611, 0.4964, 2.032], ["S", 0.8611, 0.5036, 2.032]], "relaxed_in": "r²SCAN+rVV10"}, "bulk_crystal": {"cell": {"a": 10.987, "b": 11.119, "c": 10.867, "beta": 113.21}, "sites": [["Fe", "4e", 0, 0.0027, 0.25], ["C", "4e", 0, 0.4362, 0.25], ["C", "4e", 0, 0.5681, 0.25], ["C", "8f", 0.0172, 0.2417, 0.6526], ["C", "8f", 0.0212, 0.3659, 0.651], ["C", "8f", 0.0906, 0.2461, 0.2227], ["C", "8f", 0.0911, 0.3701, 0.2175], ["C", "8f", 0.1473, 0.0003, 0.0648], ["N", "4e", 0, 0.1823, 0.25], ["N", "4e", 0, 0.8221, 0.25], ["N", "8f", 0.1031, 0.0024, 0.1467], ["H", "8f", 0.0284, 0.1907, 0.5731], ["H", "8f", 0.0372, 0.4101, 0.5698], ["H", "8f", 0.1653, 0.1951, 0.2042], ["H", "8f", 0.1663, 0.4141, 0.1928], ["S", "8f", 0.1987, 0.0044, 0.4425]], "relaxed_in": "r²SCAN+rVV10", "starting_structure": "a measured one from the Crystallography Open Database"}}, "values": {"exfoliation_energy_meV_per_Å2": 13.0, "exfoliation_energy_meV_per_atom": 29, "layer_band_gap_eV": 1.24, "layer_gap_is_direct": null, "layer_least_direct_gap_eV": 1.24, "layer_least_direct_gap_at": "Γ", "layer_band_gap_hse06_eV": 2.3, "layer_ionisation_energy_eV": 4.54, "layer_electron_affinity_eV": 3.31, "layer_magnetic_order": "none", "layer_thickness_between_outermost_nuclei_Å": 4.06, "layer_strain_when_freed_percent": {"least": -0.8, "greatest": -0.4}, "layer_spacing_in_the_crystal_Å": 5.05, "shortest_contact_between_layers_Å": 2.63}, "ground_state": {"method": "r²SCAN+rVV10", "program": "dft", "energy_above_hull_meV_per_atom": 249, "magnetic_order": "none"}, "notes_on_the_results": {"notes": ["The layer's gap comes out indirect, with its valence top at a point 0.3 of the way from Γ to Y and its conduction bottom at Γ, but by under 0.1 eV, too little for the method to settle.", "In HSE06, by the DFT code, at the same positions and without spin–orbit coupling, the layer's gap is 2.30 eV, direct or nearly so. If this gap lies between the filled and the empty d levels of Fe, HSE06 may overstate it, since in pyrite it sets such levels over 1 eV farther apart than GW does (Zhang and Jiang, 2021, Front. Chem. 9, 747972). The crystal's gap in HSE06 is 2.45 eV.", "The remaining notes are on the crystal's structure and ground state.", "An atom of Fe has a shortest bond of 1.88 Å, against 2.11 in the starting structure. So it may have ended in a lower spin state than the real crystal's, and then the structure, moments and gap aren't the real one's."]}, "run_times": {"this_property": ["r²SCAN+rVV10 single point, 12 runs (54 atoms): from 8 s (36 k-points) to 19 s (6 k-points, cell with vacuum) on 16 vCPUs (AMD EPYC), summing to 2.7 min.", "r²SCAN+rVV10 relaxation in a fixed cell, 7 runs (54 atoms): from 27 s (6 k-points, cell with vacuum, 6 steps) to 51 s (6 k-points, cell with vacuum, 9 steps) on 16 vCPUs (AMD EPYC), summing to 4.2 min.", "r²SCAN+rVV10 single point with band energies, 3 runs (54 atoms, 6 k-points, cell with vacuum): from 26 s (bands at 11 k-points) to 51 s (bands at 38 k-points) on 16 vCPUs (AMD EPYC), summing to 1.7 min.", "HSE06 single point with band energies, 2 runs (54 atoms): 53 s (30 k-points, bands at 4 k-points) and 66 s (4 k-points, bands at 2 k-points, cell with vacuum) on 32 vCPUs (AMD EPYC).", "Together these used 3.4 vCPU-hours."]}}